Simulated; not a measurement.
{"formula": "Rb3ScU2Se6", "space_group": "C2/m", "property": "magnetic ordering temperature, exchange couplings and magnons", "method": {"name": "r²SCAN linear response, with a classical Monte Carlo", "program": "The DFT code and UppASD 6.0.2", "known_error": "Our tests had too few crystals with such spins to give its error."}, "notes": ["These values belong to the calculated collinear order, which may well not be the real one, and another order would have others.", "The spins are turned slightly, with all the electrons free to relax, and the energy is mapped on E = −Σ J e·e over pairs of unit vectors, so a positive J favours parallel spins.", "The response is on a k-mesh of 60 points, with 252 empty bands and a smearing of 0.05 eV.", "The Curie–Weiss temperature is much rougher than an ordering temperature, and can have the wrong sign where couplings compete.", "With the same couplings, quantum spins S would have mean-field and Curie–Weiss temperatures (S + 1)/S times as large as these classical ones.", "The remaining notes are on the crystal's structure and ground state.", "A partly filled 5f shell has several states in r²SCAN, and a calculation can end in one that is up to 0.1 eV per atom above the lowest, with another gap and another ranking of the magnetic orders.", "The ground state's moments on uranium are the spins alone, without the orbital moments that spin–orbit coupling brings. The real moments on uranium, and their order, may be quite different, or they may vanish.", "r²SCAN puts the filled 5f levels of uranium too high and the empty ones too low, so the real gap may be much wider than r²SCAN's.", "r²SCAN+rVV10 can choose the wrong magnetic order, or give one to a crystal that really has none."], "caution": "Some of these results are doubtful; see the notes after them.", "values": {"curie_temperature_K": null}, "structure": {"cell": {"a": 7.309, "b": 12.651, "c": 8.27, "beta": 107.16}, "sites": [["Rb", "2a", 0, 0, 0], ["Rb", "4g", 0, 0.3297, 0], ["Sc", "2d", 0, 0.5, 0.5], ["U", "4h", 0, 0.1661, 0.5], ["Se", "4i", 0.2509, 0, 0.6986], ["Se", "8j", 0.2234, 0.3421, 0.6969]], "relaxed_in": "r²SCAN+rVV10", "starting_structure": "a calculated one from the Alexandria database"}, "ground_state": {"method": "r²SCAN+rVV10", "program": "dft", "energy_above_hull_meV_per_atom": 11, "magnetic_order": "ferromagnetic", "kind_of_order_is_decided_in_this_method": false}, "notes_on_the_results": {"notes": ["Because of the f moments of U, none of the figures below is given as a value.", "In this calculation it is an insulator, with a gap of 0.16 eV. That is judged on a k-mesh, between whose points so narrow a gap may close. Its spins are U 3.00 μB, with what they induce around them. The moment on Sc (0.10 μB) counts as induced, and not as a spin. Spin–orbit coupling is left out, and the functional describes the f moments of U badly, so what follows may be far from the truth.", "The chief couplings in meV, each with the first atom's number of such neighbours: U–U +9.8 (1 at 4.20 Å), +9.3 (2 at 4.23 Å), +0.12 (6 at 7.31 Å), +0.6 (2 at 8.43 Å), +0.01 (4 at 9.28 Å). They are chosen by strength, number and nearness, and the strongest left out is U–U +0.6 (1 at 8.45 Å).", "All of one atom's couplings add up to: U +30.8 meV. The model fades them out between 7 and 14 Å, and each sum is of the faded ones, though the chief couplings are given whole.", "In the model this order is stable against every small turn, so no spiral, canting or other order lies lower.", "In a classical Monte Carlo (UppASD) it orders at 54 K, against 119 K in mean field. In one direction its order has next to no stiffness, since its layers or chains are hardly coupled or since couplings cancel, and a lone layer or chain of such spins never quite orders. So the Monte Carlo's figure is only an estimate: the temperature at which the order spreads across the finite sample that was simulated, or across one of its layers. Whether and where the real crystal orders would depend on its anisotropy and on quantum fluctuations, which are left out. The Curie–Weiss temperature is +119 K for these classical spins.", "Magnons, by UppASD's linear spin-wave theory without anisotropy: their band is 40 meV wide, and the stiffness D of ħω = Dq² is 32 meV Å², the geometric mean of three principal values that run from 2.5 to 120. That is an exchange stiffness A of 0.21 pJ/m.", "The remaining notes are on the crystal's structure and ground state.", "The magnetic order is undecided, since an order that lay near or below parallel spins in rougher runs has no final run on this structure."]}, "run_times": {"this_property": ["r²SCAN single point (24 atoms, 24 k-points, spin-polarised, light settings): 16 s on 16 vCPUs (AMD EPYC).", "r²SCAN single point with exchange couplings (24 atoms, 60 k-points, spin-polarised): 45 min on 32 vCPUs (Intel Xeon).", "UppASD, classical Heisenberg Monte Carlo temperature scan with the model's ground state and spin waves (4 spins and 120 couplings per cell, supercells of some thousands of spins): 22 s on 16 vCPUs (Intel Xeon).", "Together these used 24 vCPU-hours."]}}